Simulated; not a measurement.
{"series": "Loss of Me from GeMeₙ(OH)₄₋ₙ as a radical, in the gas", "what_changes": "the number of Me ligands, n", "about": "These values are gathered from the members' own records, and the series may have further members that aren't given here. A pair of members is compared in the methods that have both. The methods disagree on it if two put it in opposite orders, each by more than any stated margin, and it's otherwise too close to tell if one is within that margin. Signs are counted likewise. A percentage is null where the mean size is within the margin. Agreement between methods doesn't show that they're right.", "quantities": [{"quantity": "the reaction's enthalpy at 298 K, in kJ/mol", "methods_and_checks": ["Single points, in Gaussian bases, on PBE0-D3(BJ) structures, with shared vibrational and spin–orbit terms. CCSD(T) is in a triple-zeta basis, with MP2's correction to quadruple zeta. A member may never have been made. The check that follows covers only the members that are marked as within it. On 36 measured main-group bond enthalpies (nearly all to H, halogens or alkyls, and none of them to Ga or In), ωB97M-V is off by a mean of 10 kJ/mol (3.1%), and passes the marks that were set beforehand."], "members": [{"member": "GeMe(OH)3", "note": "It's within the check.", "ωB97M-V": 341.4, "PBE0-D3(BJ)": 332.6, "r²SCAN-D4": 312.0, "ωB97M(2)": 349.3, "CCSD(T)": 350.5}, {"member": "GeMe2(OH)2", "note": "It's within the check.", "ωB97M-V": 334.9, "PBE0-D3(BJ)": 326.2, "r²SCAN-D4": 306.7, "ωB97M(2)": 343.1, "CCSD(T)": 342.0}, {"member": "GeMe3(OH)", "note": "It's within the check.", "ωB97M-V": 333.6, "PBE0-D3(BJ)": 325.0, "r²SCAN-D4": 306.9, "ωB97M(2)": 341.0, "CCSD(T)": 338.4}, {"member": "GeMe4", "note": "It's within the check.", "ωB97M-V": 337.6, "PBE0-D3(BJ)": 328.8, "r²SCAN-D4": 312.0, "ωB97M(2)": 344.4, "CCSD(T)": 340.0}], "agreement": {"margin": 4.0, "all methods": {"on_each_member's_sign": {"agree": 4, "disagree": 0}, "on_each_pair's_order": {"agree": 2, "disagree": 0, "too_close_to_tell": 4}}, "PBE0-D3(BJ) against ωB97M-V": {"on_each_member's_sign": {"agree": 4, "disagree": 0}, "on_each_pair's_order": {"agree": 2, "disagree": 0, "too_close_to_tell": 4}, "mean_difference": -8.72, "mean_absolute_difference_as_percent_of_the_mean_size": 2.6, "mean_absolute_difference_in_changes_between_members_as_percent_of_their_mean_size": 2.7}, "r²SCAN-D4 against ωB97M-V": {"on_each_member's_sign": {"agree": 4, "disagree": 0}, "on_each_pair's_order": {"agree": 2, "disagree": 0, "too_close_to_tell": 4}, "mean_difference": -27.5, "mean_absolute_difference_as_percent_of_the_mean_size": 8.2, "mean_absolute_difference_in_changes_between_members_as_percent_of_their_mean_size": 49.4}, "ωB97M(2) against ωB97M-V": {"on_each_member's_sign": {"agree": 4, "disagree": 0}, "on_each_pair's_order": {"agree": 2, "disagree": 0, "too_close_to_tell": 4}, "mean_difference": 7.58, "mean_absolute_difference_as_percent_of_the_mean_size": 2.2, "mean_absolute_difference_in_changes_between_members_as_percent_of_their_mean_size": 18.0}, "CCSD(T) against ωB97M-V": {"on_each_member's_sign": {"agree": 4, "disagree": 0}, "on_each_pair's_order": {"agree": 2, "disagree": 0, "too_close_to_tell": 4}, "mean_difference": 5.85, "mean_absolute_difference_as_percent_of_the_mean_size": 1.7, "mean_absolute_difference_in_changes_between_members_as_percent_of_their_mean_size": 85.8}}}, {"quantity": "the length of the bond that breaks, in Å", "methods_and_checks": ["Relaxed in PBE0-D3(BJ), in the DFT code. On 33 measured gas-phase bond lengths, PBE0-D3(BJ) is off by a mean of 0.009 Å (0.5%), and passes the marks that were set beforehand."], "members": [{"member": "GeMe(OH)3", "PBE0-D3(BJ)": 1.913}, {"member": "GeMe2(OH)2", "PBE0-D3(BJ)": 1.929}, {"member": "GeMe3(OH)", "PBE0-D3(BJ)": 1.946}, {"member": "GeMe4", "PBE0-D3(BJ)": 1.952}]}]}